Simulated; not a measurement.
{"formula": "NbRu", "space_group": "P4/mmm", "property": "surface energy and work function", "of": {"face": "(1 0 1)", "termination": "NbRu, with NbRu at 2.27 Å beneath it as cut"}, "method": {"name": "r²SCAN on a slab", "program": "dft", "known_error": "In our r²SCAN tests, work functions were 0.2 eV too low on average and up to 0.7 (37 faces of 16 crystals), and five elements' mean surface energies within 21% of measurement; compounds' are untested."}, "notes": ["The surface stress is rough: in our test on one face of a metal, it went from 0.8 to 1.9 N/m with the mesh and the thickness.", "The slab is bare and stoichiometric. A learned potential (PET-OMat) chose its cut and starting positions, from which r²SCAN relaxed it, with its middle held. A reconstruction may have been missed, and no other thickness was tried.", "The remaining notes are on the crystal's structure and ground state.", "A real form can lie above another if it is made at high pressure or temperature. DFT can also misrank two forms, as r²SCAN puts rutile above anatase, and hcp Co above bcc."], "caution": "Some of these results are doubtful; see the notes after them.", "values": {"surface_energy_J_per_m2": 2.0, "work_function_eV": 4.3, "tensile_surface_stress_averaged_over_directions_N_per_m": 3.5, "outer_atoms_move_out_from_slab_middle_A": {"Ru": -0.22, "Nb": 0.05}}, "structure": {"cell": {"a": 3.051, "c": 3.39}, "sites": [["Nb", "1a", 0, 0, 0], ["Ru", "1d", 0.5, 0.5, 0.5]], "relaxed_in": "r²SCAN", "starting_structure": "a calculated one from the Materials Project", "slab": {"atoms": 14, "thickness_A": 15.9, "surface_cell": {"a": 3.05, "b": 4.56, "gamma": 90.0}}}, "ground_state": {"method": "r²SCAN", "program": "dft", "energy_above_hull_meV_per_atom": 80, "magnetic_order": "none"}, "notes_on_the_results": {"notes": ["Relaxed in the learned potential, the crystal itself gains a little by distorting, which may have lowered this surface energy by up to 0.14 J/m².", "The cut breaks 28.8 Nb–Ru (2.74 Å), 14.4 Nb–Nb (3.05 to 3.39 Å) and 7.2 Ru–Ru (3.05 Å) bonds per nm², for the two new faces together.", "The remaining notes are on the crystal's structure and ground state.", "The crystal lies 80 meV per atom above another structure of this formula, one built by analogy with a form of Nb₅VRu₆, in space group Immm."]}, "run_times": {"this_property": ["The learned potential PET-OMat, screening and relaxations of candidate slabs, 3 runs (at most 112 atoms): from 27 s (1 face) to 70 s (12 faces) on 16 vCPUs (Intel Xeon), summing to 2.1 min.", "r²SCAN relaxation in a fixed cell, 5 runs (cell with vacuum): from 19 s (10 atoms, 144 k-points, 4 steps) to 1.8 min (14 atoms, 96 k-points, 10 steps) on 16 vCPUs, summing to 6.2 min.", "r²SCAN single point, 3 runs (cell with vacuum): from 11 s (20 atoms, 169 k-points) to 35 s (20 atoms, 144 k-points) on 16 vCPUs (AMD EPYC), summing to 75 s.", "r²SCAN single point, 7 runs: from 5 s (2 atoms, 6,480 k-points) to 60 s (10 atoms, 288 k-points, cell with vacuum) on 4 vCPUs (AMD EPYC), summing to 2.3 min.", "Together these used 2.7 vCPU-hours.", "These runs were for 5 cuts of its faces together."]}}